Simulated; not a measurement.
{"formula": "AgPd3S4", "space_group": "P4_2/m", "property": "Bader charges", "method": {"name": "r²SCAN, with Bader's analysis of the density", "program": "our DFT code", "known_error": "In our tests on over 100 crystals, our DFT code's and VASP's mean charges of an element differed by 0.01 e in the median, and by about 0.3 e at most, in perchlorates, where our DFT code's match a calculation with all the electrons."}, "notes": ["A Bader charge is not an oxidation state: in a salt it's usually smaller, and in an alloy it also counts how the atoms share the space.", "Our own script averages the atoms' charges, and gives any maximum of the density on a bond between two like atoms of a non-metal or metalloid to those atoms.", "Electrons between the atoms, as in an electride, count as an atom's unless the density has a maximum there.", "The remaining notes are on the crystal's structure and ground state.", "r²SCAN puts Cu's and Ag's filled d levels too high, so such a compound's gap is typically 0.6 to 1.1 eV too narrow, and can close."], "values": {"mean_charges_e": {"Ag": 0.51, "Pd": 0.4, "S": -0.43}, "mean_basin_volumes_Å3": {"Ag": 19.2, "Pd": 17.3, "S": 18.8}}, "structure": {"cell": {"a": 6.662, "c": 6.599}, "sites": [["Ag", "2e", 0, 0, 0.25], ["Pd", "2c", 0, 0.5, 0], ["Pd", "4j", 0.4576, 0.2728, 0], ["S", "8k", 0.1957, 0.3245, 0.2328]], "relaxed_in": "r²SCAN", "starting_structure": "a calculated one, made by putting other elements into a structure from the Materials Project or the Crystallography Open Database and relaxing it with the learned potential PET-OMat"}, "ground_state": {"method": "r²SCAN", "program": "our DFT code", "energy_above_hull_meV_per_atom": 23, "magnetic_order": "none"}, "run_times": {"this_property": ["Our DFT code, r²SCAN single point with Bader charges (16 atoms, 320 k-points): 16 s on 16 vCPUs (AMD EPYC)."]}}